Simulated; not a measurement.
{"series": "Responses to fields and strains: GaN with 4 Mg on cation sites and 4 Zr on cation sites, in a cell of 48 formula units, as a film", "what_changes": "the strain", "about": "These values are gathered from the members' own records, and the series may have further members that aren't given here. A pair of members is compared in the methods that have both. The methods disagree on it if two put it in opposite orders, each by more than any stated margin, and it's otherwise too close to tell if one is within that margin. Signs are counted likewise. A percentage is null where the mean size is within the margin. Agreement between methods doesn't show that they're right.", "quantities": [{"quantity": "the wurtzite phase's static permittivity along c", "methods_and_checks": ["DFT, for one domain at 0 K, from structures that the learned potential PET-MAD proposed. Each functional has its own relaxations. Against measurements, the static permittivity of stress-free cells in r²SCAN+rVV10 had errors of +0 to +1% (2 values) in GaN."], "members": [{"member": "-2%", "r²SCAN+rVV10": 11.7, "r²SCAN": 11.79, "PBEsol": 12.46, "LDA": 12.03}, {"member": "0%", "r²SCAN+rVV10": 12.31, "r²SCAN": 12.4, "PBEsol": 13.15, "LDA": 12.68}, {"member": "2%", "r²SCAN+rVV10": 12.95, "r²SCAN": 13.02, "PBEsol": 13.89, "LDA": 13.38}], "agreement": {"margin": 0.05, "all methods": {"on_each_member's_sign": {"agree": 3, "disagree": 0}, "on_each_pair's_order": {"agree": 3, "disagree": 0}}, "r²SCAN against r²SCAN+rVV10": {"on_each_member's_sign": {"agree": 3, "disagree": 0}, "on_each_pair's_order": {"agree": 3, "disagree": 0}, "mean_difference": 0.0833, "mean_absolute_difference_as_percent_of_the_mean_size": 0.7, "mean_absolute_difference_in_changes_between_members_as_percent_of_their_mean_size": 1.6}, "PBEsol against r²SCAN+rVV10": {"on_each_member's_sign": {"agree": 3, "disagree": 0}, "on_each_pair's_order": {"agree": 3, "disagree": 0}, "mean_difference": 0.847, "mean_absolute_difference_as_percent_of_the_mean_size": 6.9, "mean_absolute_difference_in_changes_between_members_as_percent_of_their_mean_size": 14.4}, "LDA against r²SCAN+rVV10": {"on_each_member's_sign": {"agree": 3, "disagree": 0}, "on_each_pair's_order": {"agree": 3, "disagree": 0}, "mean_difference": 0.377, "mean_absolute_difference_as_percent_of_the_mean_size": 3.1, "mean_absolute_difference_in_changes_between_members_as_percent_of_their_mean_size": 8.0}}}, {"quantity": "the wurtzite phase's e33, in C/m²", "methods_and_checks": ["DFT, for one domain at 0 K, from structures that the learned potential PET-MAD proposed. Each functional has its own relaxations. This quantity wasn't checked against measurements in GaN."], "members": [{"member": "-2%", "r²SCAN+rVV10": 0.92, "r²SCAN": 0.85, "PBEsol": 0.9, "LDA": 0.99}, {"member": "0%", "r²SCAN+rVV10": 1.25, "r²SCAN": 1.18, "PBEsol": 1.24, "LDA": 1.31}, {"member": "2%", "r²SCAN+rVV10": 1.59, "r²SCAN": 1.51, "PBEsol": 1.58, "LDA": 1.65}], "agreement": {"margin": 0.015, "all methods": {"on_each_member's_sign": {"agree": 3, "disagree": 0}, "on_each_pair's_order": {"agree": 3, "disagree": 0}}, "r²SCAN against r²SCAN+rVV10": {"on_each_member's_sign": {"agree": 3, "disagree": 0}, "on_each_pair's_order": {"agree": 3, "disagree": 0}, "mean_difference": -0.0733, "mean_absolute_difference_as_percent_of_the_mean_size": 5.9, "mean_absolute_difference_in_changes_between_members_as_percent_of_their_mean_size": 1.5}, "PBEsol against r²SCAN+rVV10": {"on_each_member's_sign": {"agree": 3, "disagree": 0}, "on_each_pair's_order": {"agree": 3, "disagree": 0}, "mean_difference": -0.0133, "mean_absolute_difference_as_percent_of_the_mean_size": 1.1, "mean_absolute_difference_in_changes_between_members_as_percent_of_their_mean_size": 1.5}, "LDA against r²SCAN+rVV10": {"on_each_member's_sign": {"agree": 3, "disagree": 0}, "on_each_pair's_order": {"agree": 3, "disagree": 0}, "mean_difference": 0.0633, "mean_absolute_difference_as_percent_of_the_mean_size": 5.1, "mean_absolute_difference_in_changes_between_members_as_percent_of_their_mean_size": 1.5}}}, {"quantity": "the wurtzite phase's d33 with its plane clamped, in pm/V", "methods_and_checks": ["DFT, for one domain at 0 K, from structures that the learned potential PET-MAD proposed. Each functional has its own relaxations. This quantity wasn't checked against measurements in GaN."], "members": [{"member": "-2%", "r²SCAN+rVV10": 2.55, "r²SCAN": 2.38, "PBEsol": 2.65, "LDA": 2.72}, {"member": "0%", "r²SCAN+rVV10": 3.89, "r²SCAN": 3.71, "PBEsol": 4.09, "LDA": 4.06}, {"member": "2%", "r²SCAN+rVV10": 5.57, "r²SCAN": 5.35, "PBEsol": 5.88, "LDA": 5.76}], "agreement": {"margin": 0.05, "all methods": {"on_each_member's_sign": {"agree": 3, "disagree": 0}, "on_each_pair's_order": {"agree": 3, "disagree": 0}}, "r²SCAN against r²SCAN+rVV10": {"on_each_member's_sign": {"agree": 3, "disagree": 0}, "on_each_pair's_order": {"agree": 3, "disagree": 0}, "mean_difference": -0.19, "mean_absolute_difference_as_percent_of_the_mean_size": 4.7, "mean_absolute_difference_in_changes_between_members_as_percent_of_their_mean_size": 1.7}, "PBEsol against r²SCAN+rVV10": {"on_each_member's_sign": {"agree": 3, "disagree": 0}, "on_each_pair's_order": {"agree": 3, "disagree": 0}, "mean_difference": 0.203, "mean_absolute_difference_as_percent_of_the_mean_size": 5.1, "mean_absolute_difference_in_changes_between_members_as_percent_of_their_mean_size": 7.0}, "LDA against r²SCAN+rVV10": {"on_each_member's_sign": {"agree": 3, "disagree": 0}, "on_each_pair's_order": {"agree": 3, "disagree": 0}, "mean_difference": 0.177, "mean_absolute_difference_as_percent_of_the_mean_size": 4.4, "mean_absolute_difference_in_changes_between_members_as_percent_of_their_mean_size": 0.7}}}, {"quantity": "the wurtzite phase's thickness coupling kt², in %", "methods_and_checks": ["DFT, for one domain at 0 K, from structures that the learned potential PET-MAD proposed. Each functional has its own relaxations. This quantity wasn't checked against measurements in GaN."], "members": [{"member": "-2%", "r²SCAN+rVV10": 2.2, "r²SCAN": 1.9, "PBEsol": 2.1, "LDA": 2.5}, {"member": "0%", "r²SCAN+rVV10": 4.3, "r²SCAN": 3.8, "PBEsol": 4.2, "LDA": 4.5}, {"member": "2%", "r²SCAN+rVV10": 7.2, "r²SCAN": 6.6, "PBEsol": 7.0, "LDA": 7.4}], "agreement": {"margin": 0.15, "all methods": {"on_each_member's_sign": {"agree": 3, "disagree": 0}, "on_each_pair's_order": {"agree": 3, "disagree": 0}}, "r²SCAN against r²SCAN+rVV10": {"on_each_member's_sign": {"agree": 3, "disagree": 0}, "on_each_pair's_order": {"agree": 3, "disagree": 0}, "mean_difference": -0.467, "mean_absolute_difference_as_percent_of_the_mean_size": 10.2, "mean_absolute_difference_in_changes_between_members_as_percent_of_their_mean_size": 6.0}, "PBEsol against r²SCAN+rVV10": {"on_each_member's_sign": {"agree": 3, "disagree": 0}, "on_each_pair's_order": {"agree": 3, "disagree": 0}, "mean_difference": -0.133, "mean_absolute_difference_as_percent_of_the_mean_size": 2.9, "mean_absolute_difference_in_changes_between_members_as_percent_of_their_mean_size": 2.0}, "LDA against r²SCAN+rVV10": {"on_each_member's_sign": {"agree": 3, "disagree": 0}, "on_each_pair's_order": {"agree": 3, "disagree": 0}, "mean_difference": 0.233, "mean_absolute_difference_as_percent_of_the_mean_size": 5.1, "mean_absolute_difference_in_changes_between_members_as_percent_of_their_mean_size": 2.0}}}, {"quantity": "the wurtzite phase's C33, in GPa", "methods_and_checks": ["DFT, for one domain at 0 K, from structures that the learned potential PET-MAD proposed. Each functional has its own relaxations. Against measurements, the stiffness of stress-free cells in r²SCAN+rVV10 had errors of −2 to +5% (5 values) in GaN."], "members": [{"member": "-2%", "r²SCAN+rVV10": 362.0, "r²SCAN": 358.0, "PBEsol": 341.0, "LDA": 364.0}, {"member": "0%", "r²SCAN+rVV10": 322.0, "r²SCAN": 319.0, "PBEsol": 303.0, "LDA": 324.0}, {"member": "2%", "r²SCAN+rVV10": 285.0, "r²SCAN": 283.0, "PBEsol": 268.0, "LDA": 286.0}], "agreement": {"margin": 1.5, "all methods": {"on_each_member's_sign": {"agree": 3, "disagree": 0}, "on_each_pair's_order": {"agree": 3, "disagree": 0}}, "r²SCAN against r²SCAN+rVV10": {"on_each_member's_sign": {"agree": 3, "disagree": 0}, "on_each_pair's_order": {"agree": 3, "disagree": 0}, "mean_difference": -3.0, "mean_absolute_difference_as_percent_of_the_mean_size": 0.9, "mean_absolute_difference_in_changes_between_members_as_percent_of_their_mean_size": 2.6}, "PBEsol against r²SCAN+rVV10": {"on_each_member's_sign": {"agree": 3, "disagree": 0}, "on_each_pair's_order": {"agree": 3, "disagree": 0}, "mean_difference": -19.0, "mean_absolute_difference_as_percent_of_the_mean_size": 5.9, "mean_absolute_difference_in_changes_between_members_as_percent_of_their_mean_size": 5.2}, "LDA against r²SCAN+rVV10": {"on_each_member's_sign": {"agree": 3, "disagree": 0}, "on_each_pair's_order": {"agree": 3, "disagree": 0}, "mean_difference": 1.67, "mean_absolute_difference_as_percent_of_the_mean_size": 0.5, "mean_absolute_difference_in_changes_between_members_as_percent_of_their_mean_size": 1.3}}}]}